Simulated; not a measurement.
{"formula": "AgIn5S8", "space_group": "F-43m", "property": "Pockels effect", "method": {"name": "r²SCAN perturbation theory for χ⁽²⁾, the Raman tensors, the Born charges and the vibrations at Γ, in a clamped cell at 0 K and at low optical frequency", "program": "The DFT code, with our own scripts for combining those by Veithen, Gonze and Ghosez's formula", "known_error": "The error of these figures isn't known, since our tests against measurement counted no such run."}, "notes": ["A direction in square brackets is a lattice vector's.", "The remaining notes are on the crystal's structure and ground state.", "r²SCAN puts Cu's and Ag's filled d levels too high, so such a compound's gap is typically 0.6 to 1.1 eV too narrow, and can close."], "caution": "Some of these results are doubtful; see the notes after them.", "structure": {"cell": {"a": 10.882}, "sites": [["Ag", "4a", 0, 0, 0], ["In", "4c", 0.25, 0.25, 0.25], ["In", "16e", 0.6309, 0.6309, 0.6309], ["S", "16e", 0.3839, 0.3839, 0.3839], ["S", "16e", 0.8676, 0.8676, 0.8676]], "relaxed_in": "r²SCAN", "starting_structure": "a calculated one from the Materials Project"}, "values": {"largest_r_pm_per_V": null, "largest_n3r_pm_per_V": null, "largest_n3r_over_the_permittivity_along_the_field_pm_per_V": null}, "ground_state": {"method": "r²SCAN", "program": "dft", "energy_above_hull_meV_per_atom": 0, "magnetic_order": "none"}, "notes_on_the_results": {"notes": ["This run failed a check, so its figures are only in these notes, as calculated, and aren't given as values. In r²SCAN the least direct gap is only 0.51 eV, under our limit of 0.7 eV, below which a response of third order depends strongly on the gap, and may not be converged.", "The electrons' response keeps r²SCAN's own gap, which is about 0.5 eV on its k-mesh, though a mesh can miss the band edges. The cell is clamped, as above its acoustic resonances, so the part that a piezoelectric strain adds is left out.", "r in pm/V, with its electrons' and its ions' parts in brackets, and x, y and z along a, b and c: r₄₁ = −1.82 (−2.14, +0.32), and symmetry gives the rest.", "The largest coefficient for any polarisation of the light and direction of the field is 2.10 pm/V, for light polarised along [111] and a field along [111]. The clamped permittivity along that field is 13.1.", "Of that coefficient, taken as positive, the electrons give +2.47 pm/V and the ions −0.37. The ions' largest parts come from the vibrations at 206 cm⁻¹ (+0.40 pm/V, with its kinetic energy 70% on S and 30% on In), 283 cm⁻¹ (−0.34 pm/V, with 93% on S) and 90 cm⁻¹ (−0.20 pm/V, with 70% on In, 19% on Ag and 11% on S).", "The electrons' refractive index n at low frequency is 2.657. A field E changes the refractive index n by −n³rE/2.", "The product n³r reaches 39.4 pm/V, for about the same light and field as r.", "The ratio of n³r to the clamped permittivity along the field reaches 3.00 pm/V, for about the same light and field as r.", "The remaining notes are on the crystal's structure and ground state.", "Learned potentials relaxed some other structures of this formula and put them higher, and DFT didn't calculate them, so one may still be lower."]}, "run_times": {"this_property": ["r²SCAN DFPT Raman tensors and χ⁽²⁾ with their ground state (14 atoms, 3×3×3 k-mesh, 6×6×6 k-mesh for the density and further k-points of its own for the field's response): 8.8 min on 16 vCPUs (AMD EPYC).", "r²SCAN DFPT Γ-point phonons, permittivity and Born charges with their ground state (14 atoms, 5×5×5 k-mesh, further k-points of its own for the field's response): 62 s on 16 vCPUs (AMD EPYC).", "Together these used 2.6 vCPU-hours."]}}